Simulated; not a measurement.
{"material": "amorphous Si₆₃Sr₂₀Mg₁₇ oxide", "family": "silicate glasses and oxynitrides", "design": {"base": "Si", "second": "Sr", "second_percent": 20, "third": "Mg", "third_percent": 17, "fourth": null, "fourth_percent": 0, "nitrogen": 0}, "nominal_atomic_percent": {"Mg": 6.46, "O": 61.98, "Si": 23.95, "Sr": 7.6}, "method": "One cell of this glass, which learned potentials quenched from the melt and DFT then relaxed. One cell's values scatter about the glass's. Springs kept the hot anions from pairing. So fast a quench leaves more disorder than a real glass has, and the composition may really crystallise or unmix. VASP then calculated the cells in r²SCAN+rVV10 at one k-point, without spin. A cell counts as relaxed if no force is over 0.15 eV/Å. A learned potential proposes how the ions follow a strain or a field, and directions in which it slides are pinned. That can leave one cell's modulus a fifth too high. The moduli are Voigt's averages, an upper bound. Neighbours are counted within 1.32 times the cation's usual distance to its three nearest anions, and their means are over the cations. The mean bond length averages each kind of bond's median. The formation energy is from the elements' crystals and molecules, whose runs had their own cutoff and k-meshes, with no correction. The electrons' responses are plain r²SCAN's. The spectrum is of independent electrons on a finer mesh, with the empty bands raised by HSE06's shift. Tauc's line is fitted where α is 30,000 to 200,000 per cm, and no gap is given where it ends well below the cells' lowest transitions. The index is at 633 nm, from ε∞ in a finite field, with that spectrum's dispersion.", "check_against_measurements": {"summary": "Against measurements on dense films and bulk glasses of oxides and oxynitrides, this method's mean error, and its root-mean-square error in a change, were: density 1% low and 5% (45 cases); Young's modulus 18% low and 21% (29 cases); index 1% high and 3% (34 cases); dielectric constant κ 3% low and 37% (76 cases); Tauc gap 13% low and 23% (31 cases, and 1 with no value). Over amorphous materials of all sorts, they were 1% high and 2% for 50 bond lengths, and 1% high and 13% for 53 coordination numbers. No formation energy or thermal conductivity was compared.", "properties": {"density": {"bar": "met", "least_change_taken_as_resolved": "12%"}, "Young's modulus": {"bar": "missed, with an error in a change of 21% (23% among films), against a bar of 11% and 64% for predicting no change", "least_change_taken_as_resolved": "26%"}, "refractive index": {"bar": "missed, with an error in a change of 4.1% among films, against a bar of 3.5% and 19% for predicting no change", "least_change_taken_as_resolved": "7%"}, "dielectric constant κ": {"bar": "missed, with an error in a change of 37% (45% among films), against a bar of 15% and 90% for predicting no change", "least_change_taken_as_resolved": "57%"}, "Tauc gap": {"bar": "missed, with an error in a change of 23%, against a bar of 9% and 39% for predicting no change", "least_change_taken_as_resolved": "26%"}, "mean bond length": {"bar": "missed, with an error in a change of 2.7% among films, against a bar of 2% and 22% for predicting no change", "least_change_taken_as_resolved": "4%"}, "mean coordination number": {"bar": "missed, with an error in a change of 13% (15% among films), against a bar of 10% and 69% for predicting no change", "least_change_taken_as_resolved": "17%"}}}, "atoms_in_the_cell": {"Mg": 7, "O": 62, "Si": 24, "Sr": 7}, "density_g_per_cm3": 3.015, "youngs_modulus_gpa": 70.431, "mean_coordination": 4.737, "mean_bond_length_angstrom": 1.983, "formation_energy_ev_per_atom": -3.047, "static_dielectric_constant": 7.061, "refractive_index": 1.589, "tauc_gap_ev": 5.937, "bulk_modulus_gpa": 51.446, "shear_modulus_gpa": 27.689, "electronic_dielectric_constant": 2.491, "hse06_gap_between_levels_at_gamma_ev": 5.412, "failures": [], "structure_from_the_learned_potential": {"cubic_cell_side_angstrom": 11.127, "positions_angstrom": {"Mg": [[1.756, 6.322, 2.854], [0.062, 1.83, 1.868], [5.393, 0.315, 7.596], [10.578, 9.618, 7.817], [5.756, 7.534, 10.189], [5.798, 8.261, 6.333], [7.379, 1.489, 1.997]], "O": [[9.195, 0.908, 10.483], [8.878, 0.104, 5.027], [3.565, 0.375, 3.995], [7.512, 10.824, 3.051], [4.349, 5.422, 8.337], [9.909, 9.668, 3.052], [7.476, 5.573, 3.688], [9.541, 4.72, 6.492], [8.247, 3.78, 9.683], [1.731, 6.785, 4.785], [9.369, 3.701, 3.998], [1.908, 1.705, 2.533], [5.636, 3.246, 10.502], [5.052, 9.372, 10.602], [7.27, 7.057, 5.878], [10.943, 0.675, 3.979], [7.163, 8.454, 0.354], [0.004, 10.902, 6.516], [2.494, 4.878, 6.562], [7.205, 8.182, 3.52], [1.447, 2.6, 7.345], [6.586, 9.881, 7.147], [0.555, 7.836, 2.599], [0.292, 0.206, 0.767], [1.076, 8.492, 7.68], [4.103, 7.012, 6.092], [2.195, 4.849, 1.714], [7.083, 3.286, 2.581], [4.139, 0.376, 9.258], [2.769, 2.696, 4.951], [0.539, 4.003, 5.199], [0.201, 5.658, 0.199], [6.526, 3.747, 7.87], [3.91, 10.51, 6.553], [7.741, 10.085, 9.401], [9.125, 7.043, 10.397], [5.54, 9.634, 2.066], [7.163, 3.394, 5.272], [4.608, 6.175, 10.849], [2.53, 4.528, 10.286], [0.406, 7.938, 10.135], [10.663, 5.706, 8.77], [3.082, 9.026, 4.543], [9.53, 7.277, 4.298], [9.561, 9.579, 0.136], [11.082, 10.759, 9.299], [2.594, 6.916, 9.236], [5.018, 4.542, 5.936], [6.834, 0.132, 0.349], [5.311, 1.863, 6.499], [3.312, 10.941, 0.62], [10.048, 2.166, 6.154], [6.627, 7.759, 8.532], [6.971, 1.454, 9.092], [9.013, 8.545, 7.694], [2.578, 9.455, 9.635], [3.806, 6.738, 3.34], [5.524, 9.725, 4.684], [0.658, 3.073, 0.274], [9.261, 1.185, 2.256], [4.31, 2.644, 2.685], [9.187, 7.517, 1.77]], "Si": [[3.996, 10.317, 4.992], [3.196, 7.383, 4.676], [7.752, 3.948, 3.861], [9.291, 0.024, 3.41], [10.087, 3.647, 5.463], [3.711, 10.387, 10.326], [1.661, 8.218, 9.137], [7.562, 9.063, 8.125], [7.725, 0.414, 10.05], [6.506, 9.613, 3.393], [10.691, 6.535, 10.123], [7.88, 6.985, 4.414], [10.431, 10.888, 10.751], [6.167, 9.764, 0.605], [3.54, 5.704, 9.743], [3.137, 1.955, 3.533], [6.796, 3.147, 9.409], [5.981, 3.272, 6.386], [1.838, 3.439, 6.05], [10.332, 0.685, 5.508], [8.818, 8.195, 0.376], [1.354, 4.515, 0.394], [10.155, 8.075, 2.96], [3.988, 5.445, 6.755]], "Sr": [[4.988, 4.912, 2.138], [0.112, 6.525, 6.428], [2.006, 0.28, 7.755], [8.117, 5.794, 8.038], [1.674, 10.288, 2.446], [3.518, 2.213, 0.33], [10.497, 3.128, 8.98]]}}, "structure_relaxed_by_dft": {"cubic_cell_side_angstrom": 11.049, "positions_angstrom": {"Mg": [[1.771, 6.275, 2.818], [0.045, 1.831, 1.907], [5.38, 0.323, 7.582], [10.516, 9.58, 7.767], [5.72, 7.468, 10.113], [5.725, 8.231, 6.374], [7.268, 1.486, 1.958]], "O": [[9.133, 0.913, 10.433], [8.77, 0.147, 5.003], [3.521, 0.387, 4.047], [7.425, 10.751, 3.025], [4.408, 5.37, 8.281], [9.824, 9.615, 3.058], [7.433, 5.538, 3.665], [9.351, 4.832, 6.27], [8.178, 3.722, 9.604], [1.735, 6.682, 4.755], [9.337, 3.653, 3.881], [1.904, 1.723, 2.545], [5.554, 3.206, 10.374], [5.014, 9.294, 10.508], [7.181, 7.03, 5.859], [10.834, 0.741, 3.956], [7.11, 8.38, 0.371], [11.027, 10.893, 6.489], [2.496, 4.852, 6.583], [7.169, 8.116, 3.48], [1.408, 2.585, 7.328], [6.602, 9.854, 7.096], [0.581, 7.805, 2.595], [0.299, 0.203, 0.82], [1.101, 8.481, 7.598], [4.088, 6.967, 6.059], [2.207, 4.8, 1.68], [7.052, 3.318, 2.442], [4.099, 0.41, 9.231], [2.752, 2.722, 4.942], [0.523, 4.025, 5.203], [0.161, 5.575, 0.192], [6.507, 3.659, 7.745], [3.91, 10.351, 6.591], [7.749, 9.98, 9.357], [9.04, 6.967, 10.305], [5.455, 9.534, 2.069], [7.11, 3.288, 5.13], [4.59, 6.11, 10.802], [2.497, 4.503, 10.165], [0.409, 7.827, 10.019], [10.569, 5.596, 8.669], [3.026, 8.968, 4.535], [9.476, 7.239, 4.297], [9.517, 9.493, 0.162], [11.02, 10.709, 9.256], [2.663, 6.9, 9.121], [4.999, 4.497, 5.846], [6.765, 0.124, 0.347], [5.242, 1.8, 6.391], [3.329, 10.856, 0.68], [9.913, 2.23, 6.133], [6.565, 7.72, 8.448], [6.912, 1.398, 8.995], [8.998, 8.443, 7.632], [2.526, 9.418, 9.61], [3.804, 6.722, 3.295], [5.478, 9.64, 4.682], [0.684, 3.004, 0.254], [9.153, 1.194, 2.221], [4.333, 2.61, 2.69], [9.15, 7.425, 1.763]], "Si": [[3.961, 10.233, 5.015], [3.18, 7.327, 4.646], [7.719, 3.915, 3.756], [9.186, 0.048, 3.385], [9.981, 3.685, 5.385], [3.682, 10.322, 10.286], [1.675, 8.163, 9.052], [7.554, 8.992, 8.058], [7.676, 0.391, 9.984], [6.438, 9.528, 3.384], [10.595, 6.439, 10.016], [7.826, 6.937, 4.413], [10.371, 10.814, 10.715], [6.102, 9.679, 0.617], [3.55, 5.653, 9.66], [3.137, 1.961, 3.542], [6.732, 3.091, 9.302], [5.943, 3.199, 6.263], [1.815, 3.443, 6.047], [10.216, 0.748, 5.483], [8.761, 8.112, 0.378], [1.347, 4.465, 0.37], [10.095, 8.025, 2.952], [4.001, 5.403, 6.708]], "Sr": [[5.0, 4.893, 2.093], [0.066, 6.543, 6.366], [2.007, 0.292, 7.727], [8.03, 5.731, 7.973], [1.679, 10.223, 2.494], [3.463, 2.191, 0.337], [10.43, 3.011, 8.983]]}}, "run_times": ["melt and quench on the learned potential PET-MAD-S 1.6 (with VASP's single points, to correct its pressure), 6 runs (100 to 102 atoms): 6,929 to 8,523 s each on 4 vCPUs (AMD EPYC).", "r²SCAN+rVV10 relaxation in VASP, 6 runs (100 to 102 atoms): 207 to 517 s each on 16 vCPUs (Intel Xeon).", "r²SCAN response to a field in VASP, 4 runs (100 atoms): 1,174 to 1,664 s each on 16 vCPUs (AMD EPYC).", "r²SCAN+rVV10 force constants in VASP, 4 runs (100 atoms): 427 to 772 s each on 16 vCPUs (AMD EPYC, Intel Xeon).", "r²SCAN+rVV10 elastic constants in VASP, 6 runs (100 to 102 atoms): 700 to 1,187 s each on 16 vCPUs (AMD EPYC, Intel Xeon).", "HSE06 levels in VASP, 4 runs (100 atoms): 140 to 193 s each on 16 vCPUs (AMD EPYC, Intel Xeon).", "r²SCAN optical spectrum in VASP, 4 runs (100 atoms): 312 to 551 s each on 16 vCPUs (AMD EPYC, Intel Xeon).", "r²SCAN response to a field in VASP (again, by damped steps, as the Born charges had missed their sum rule) (100 atoms): 1,530 s on 16 vCPUs (AMD EPYC)."]}